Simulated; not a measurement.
{"formula": "LiBa3Ru2O9", "space_group": "Cmcm", "property": "Mössbauer parameters", "of": {"nucleus": "99Ru"}, "method": {"name": "r²SCAN", "program": "dft", "known_error": "In our tests its isomer shifts missed 11 measured ones by 0.06 mm/s on average, of a range of 1.9."}, "notes": ["The parameters are for atoms at rest. Velocities are for the γ ray of 89.4 keV. The coupling is eQVzz, for the excited level's tabulated quadrupole moment Q of +231 mb (Stone, IAEA, INDC(NDS)-0833, 2021).", "The hyperfine field rests on the calculated magnetic order, leaves out its orbital and dipolar parts, which can be as large, and isn't given as a value. In our tests on two oxides, with parallel spins, it was 0.9 and 2.9 times the measured one.", "The isomer shift is against Ru metal, from the density at the nucleus by a straight line that is fitted to the measured shifts of 11 sites. Four of those are complex ions, which we calculated in salts of our own choice. We haven't compared this nucleus's calculated couplings with measured ones.", "The gradients are those of the magnetic state, whose order, uneven filling of the orbitals or slight distortion can give a site a gradient or an asymmetry that the structure's symmetry forbids.", "The gradient at Ru depends on how its open d shell is filled, which spin–orbit coupling, left out here, can change. In our tests on four salts of Fe with nearly degenerate d orbitals, the splittings were mostly 1.6 to 3 times too large.", "The remaining notes are on the crystal's structure and ground state.", "r²SCAN can choose the wrong magnetic order, or give one to a crystal that really has none."], "caution": "The crystal's structure or ground state is in some doubt; see the notes after the results.", "values": {"sites": {"Ru": {"isomer_shift_mm_per_s": 0.18, "quadrupole_coupling_mm_per_s": -0.49, "Vzz_1e21_V_per_m2": -6.33, "asymmetry": 0.33, "Vzz_axis": "towards a neighbouring O", "contact_hyperfine_field_T": null}}}, "structure": {"cell": {"a": 5.774, "b": 10.067, "c": 14.117}, "sites": [["Li", "4a", 0, 0, 0], ["Ba", "4c", 0, 0.0129, 0.25], ["Ba", "8f", 0, 0.325, 0.5905], ["Ru", "8f", 0, 0.3452, 0.1514], ["O", "4c", 0, 0.4952, 0.25], ["O", "8f", 0, 0.1854, 0.083], ["O", "8g", 0.2212, 0.2692, 0.25], ["O", "16h", 0.2418, 0.4207, 0.0856]], "relaxed_in": "r²SCAN", "starting_structure": "a measured one from the Crystallography Open Database"}, "ground_state": {"method": "r²SCAN", "program": "dft", "energy_above_hull_meV_per_atom": 0, "magnetic_order": "antiferromagnetic", "kind_of_order_is_decided_in_this_method": false}, "notes_on_the_results": {"notes": ["At Ru the calculation gives a contact hyperfine field of size 41.0 T.", "By Löwdin's projections, Ru's d orbitals hold 6.02 electrons, and dxy + dx²−y² − (dxz + dyz)/2 − dz² is −0.18, with z along the axis of Vzz. These counts move charge from anions to cations, so they compare only between sites with like neighbours, and to about 0.03 electron. A positive imbalance makes Vzz more positive, but uneven p orbitals, which aren't counted, often outweigh it.", "The remaining notes are on the crystal's structure and ground state.", "The crystal's relaxation began in space group P6_3/mmc with 30 atoms in the primitive cell, and didn't keep that symmetry.", "The magnetic order is undecided, since the states that were compared may fill their orbitals differently.", "Against the structure on which the magnetic orders were first compared, the lowest one's relaxation shifts atoms by up to 0.13 Å.", "Without a U, the gap in r²SCAN of a compound with moments on an open d shell can be several times too narrow.", "The ground state leaves out spin–orbit coupling, which is strong on Ru, and can change or remove the moments, and with them the order and any gap."]}, "run_times": {"this_property": ["r²SCAN single point with electric field gradients (60 atoms, 48 k-points, spin-polarised): 97 s on 16 vCPUs (AMD EPYC).", "r²SCAN single point (60 atoms, 48 k-points, spin-polarised): 2.3 min on 16 vCPUs (AMD EPYC).", "Together these used 62 vCPU-minutes."]}}